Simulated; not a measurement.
{"material": "GaN with Lu on 33.3% of the cation sites, as a (0001) film at 0% biaxial strain", "wanted": "its permittivity, stiffness and piezoelectric constants", "series": ["GaN with 16 X on cation sites, in a cell of 48 formula units, as a film at 0% strain: the element X changes", "GaN with n Lu on cation sites, in a cell of 48 formula units, as a film at 0% strain: the number n changes", "GaN with 16 Lu on cation sites, in a cell of 48 formula units, as a film: the strain changes"], "method": "Plane-wave PAW DFT in our DFT code, at 0 K, in a neutral periodic cell of 48 formula units, Ga32Lu16N48, with a smooth cutoff centred at 570 eV (510 in HSE06). Structures were searched with the learned potential PET-MAD, and relaxed on the forces of r²SCAN+rVV10. The cations are in one fixed quasi-random arrangement. The film is a bulk cell with no surfaces, whose plane is held at this strain from the same composition's stress-free wurtzite phase (positive is tensile). Its height is free. Values in r²SCAN, PBEsol and LDA are each relaxed again in that functional, on its own lattice. Gaps are between the last filled and the first empty level on four k-points that include Γ, after a search for lower electronic states, and HSE06's are on the r²SCAN+rVV10 structures. Optical permittivities and Born charges are by perturbation theory, on k-points that our DFT code refines. The ions' harmonic response, the stiffness and the Berry phases are by finite differences on a shifted 2×2×2 k-mesh.", "definitions": "Permittivities are relative and at fixed strain, stiffnesses are at fixed field, and piezoelectric constants are the proper ones. All are those of one domain, with no part from moving walls, hopping defects or a change of phase. Axis 3 is c, from a cation to the anion that it bonds along c, and the tensors are averaged about it. d33f = e33/C33 and e31f = e31 − e33·C13/C33 are a clamped film's, kt² = e33²/(e33² + ε₀·ε33·C33), and the sound speed is the longitudinal one at open circuit. Stiffnesses are the slopes of the stress in the strained state, and C13 is that of σ3. The effective polar frequency is that at which one vibration with all the Born charges' strength would give the ions' part of the permittivity. The shifts are means along axis 3, for a field or a strain along it, and linearity is tested only there. Coordinations are Hoppe's effective ones.", "known_errors": ["Mean errors of r²SCAN+rVV10 against measurements at room temperature, with marks that were set beforehand: undoped wurtzites' stiffness, 5% on 15 values (mark 10%); undoped wurtzites' piezoelectric constants, 17% on 6 values (mark 20%); undoped wurtzites' static permittivity, 8% on 5 values (mark 15%); d33 in wurtzite alloys other than AlScN, 57% on 4 values (mark 30%), which misses; their gain in d33, 37% on 6 changes with doping (mark 50%); wurtzites' optical permittivity, 12% on 11 values (mark 10%) and 37% on 5 changes with doping (mark 50%), which misses.", "For GaN alone, the sizes were off by these amounts: static permittivity +0 to +1% (2 values); stiffness −2 to +5% (5 values); optical permittivity +1% (1 value).", "Most alloys' measured values are films' or resonators', and laboratories differ by up to about half, so that error may not all be the method's. Strained films, GaN's piezoelectric constants and hosts other than AlN, GaN and ZnO weren't checked against measurements.", "Against denser k-meshes, in three alloys, the semilocal permittivities, stiffnesses and e33 moved by 0.2% at most, and the shears' e by under 2%.", "In 8 polar cells VASP, along our DFT code's patterns of shifts, differed on average by 12.6% in the ions' part of ε33, 1.2% in e33 and 0.3% in C33.", "In 12 nitride alloys, the standard deviation between two or three quasi-random arrangements was 0 to 8% in e33, 1 to 12% in d33f and 0 to 5% in ε33."], "phases": {"wurtzite": {"static_permittivity_33": {"r²SCAN+rVV10": 12.94, "r²SCAN": 12.98, "PBEsol": 13.62, "LDA": 13.19}, "static_permittivity_11": {"r²SCAN+rVV10": 10.44, "r²SCAN": 10.51, "PBEsol": 11.03, "LDA": 10.71}, "optical_permittivity_33": {"r²SCAN+rVV10": 5.95, "r²SCAN": 5.93, "PBEsol": 6.52, "LDA": 6.4}, "optical_permittivity_11": {"r²SCAN+rVV10": 5.82, "r²SCAN": 5.79, "PBEsol": 6.33, "LDA": 6.24}, "e33_C_per_m2": {"r²SCAN+rVV10": 1.75, "r²SCAN": 1.66, "PBEsol": 1.71, "LDA": 1.79}, "e31_C_per_m2": {"r²SCAN+rVV10": -0.58, "r²SCAN": -0.55, "PBEsol": -0.55, "LDA": -0.59}, "e15_C_per_m2": {"r²SCAN+rVV10": -0.29, "r²SCAN": -0.27, "PBEsol": -0.28, "LDA": -0.3}, "d33f_pm_per_V": {"r²SCAN+rVV10": 7.79, "r²SCAN": 7.4, "PBEsol": 8.03, "LDA": 7.93}, "e31f_C_per_m2": {"r²SCAN+rVV10": -1.53, "r²SCAN": -1.42, "PBEsol": -1.49, "LDA": -1.59}, "thickness_coupling_kt2_percent": {"r²SCAN+rVV10": 10.7, "r²SCAN": 9.7, "PBEsol": 10.2, "LDA": 10.9}, "C33_GPa": {"r²SCAN+rVV10": 225, "r²SCAN": 225, "PBEsol": 213, "LDA": 226}, "C11_GPa": {"r²SCAN+rVV10": 261, "r²SCAN": 259, "PBEsol": 249, "LDA": 264}, "C12_GPa": {"r²SCAN+rVV10": 134, "r²SCAN": 130, "PBEsol": 128, "LDA": 138}, "C13_GPa": {"r²SCAN+rVV10": 122, "r²SCAN": 118, "PBEsol": 116, "LDA": 126}, "C44_GPa": {"r²SCAN+rVV10": 70, "r²SCAN": 71, "PBEsol": 67, "LDA": 69}, "sound_speed_along_c_km_per_s": {"r²SCAN+rVV10": 5.73, "r²SCAN": 5.72, "PBEsol": 5.56, "LDA": 5.67}, "gap_eV": {"r²SCAN+rVV10": 2.42, "r²SCAN": 2.42, "PBEsol": 1.99, "LDA": 2.2, "HSE06": 3.22}, "lattice_constants_A": {"r²SCAN+rVV10": [3.358, 5.262], "r²SCAN": [3.365, 5.28], "PBEsol": [3.359, 5.266], "LDA": [3.327, 5.216]}, "what_explains_them_in_r²SCAN+rVV10": {"c_over_a": 1.567, "mean_u": 0.3875, "least_and_most_buckling_of_a_column_A": [0.39, 0.7], "volume_per_cation_site_A3": 25.69, "density_g_per_cm3": 7.68, "by_element": {"Ga": {"coordination": 4.0, "bond_A": 1.969, "bader_charge_e": 1.63, "born_charge_11_33_e": [2.72, 2.8], "shift_against_N_pm_per_MV_per_cm": 0.28, "shift_against_N_pm_per_percent_of_strain": 0.81}, "Lu": {"coordination": 4.0, "bond_A": 2.168, "bader_charge_e": 1.94, "born_charge_11_33_e": [2.84, 3.18], "shift_against_N_pm_per_MV_per_cm": 0.43, "shift_against_N_pm_per_percent_of_strain": 2.41}, "N": {"coordination": 3.7, "bond_A": 2.012, "bader_charge_e": -1.73, "born_charge_11_33_e": [-2.76, -2.93]}}, "mean_stress_in_the_plane_GPa": 0.0, "effective_polar_frequency_11_33_per_cm": [511, 441], "ions'_part_of_the_permittivity_33": {"linear": 6.99, "between fields of ±1 MV/cm": 6.99}, "with_the_ions_clamped": {"e33_C_per_m2": -0.79, "C33_GPa": 353}, "ions'_part_of_e33_C_per_m2": {"linear": 2.55, "between strains of ±0.5%": 2.55}}}}, "changes": {"from": "GaN with Lu on 33.3% of the cation sites, stress-free", "the wurtzite phase's static permittivity along c": {"r²SCAN+rVV10": 0.0, "r²SCAN": 0.0, "PBEsol": 0.0, "LDA": 0.0, "methods_agree_on_the_sign": "too close to tell"}, "the wurtzite phase's e33, in C/m²": {"r²SCAN+rVV10": -0.01, "r²SCAN": 0.0, "PBEsol": 0.0, "LDA": 0.0, "methods_agree_on_the_sign": "too close to tell"}, "the wurtzite phase's d33 with its plane clamped, in pm/V": {"r²SCAN+rVV10": -0.02, "r²SCAN": 0.01, "PBEsol": -0.01, "LDA": 0.01, "methods_agree_on_the_sign": "too close to tell"}, "the wurtzite phase's thickness coupling kt², in %": {"r²SCAN+rVV10": 0.0, "r²SCAN": 0.0, "PBEsol": -0.1, "LDA": 0.1, "methods_agree_on_the_sign": "too close to tell"}, "the wurtzite phase's C33, in GPa": {"r²SCAN+rVV10": 0, "r²SCAN": 0, "PBEsol": 0, "LDA": 0, "methods_agree_on_the_sign": "too close to tell"}}, "r²SCAN+rVV10_structure_of_the_wurtzite_phase": {"cell_A": [[10.073, 0.0, 0.0], [0.0, 11.632, 0.0], [0.0, 0.0, 10.524]], "fractional_positions": {"Ga": "0.9985 0.0123 0.9978; 0.1674 0.2425 0.9992; 0.9974 0.1590 0.2500; 0.9923 0.0085 0.5032; 0.1504 0.2552 0.5021; 0.9937 0.1708 0.7512; 0.1636 0.4132 0.7528; 0.9913 0.6705 0.2594; 0.1538 0.9249 0.2580; 0.9898 0.4949 0.5112; 0.9944 0.6698 0.7444; 0.1590 0.9214 0.7498; 0.3329 0.1694 0.2634; 0.5084 0.4067 0.2599; 0.5133 0.2482 0.4996; 0.3389 0.4950 0.0092; 0.5022 0.7471 0.9970; 0.5144 0.9198 0.2589; 0.5142 0.7500 0.5062; 0.5051 0.9116 0.7447; 0.8320 0.2462 0.9971; 0.6721 0.1598 0.2597; 0.6760 0.9968 0.5041; 0.8326 0.2484 0.5050; 0.6754 0.1634 0.7456; 0.8310 0.4132 0.7499; 0.6577 0.4985 0.9979; 0.8387 0.9205 0.2584; 0.6793 0.5017 0.5066; 0.8296 0.7510 0.5071; 0.6741 0.6692 0.7489; 0.8404 0.9229 0.7454", "Lu": "0.1587 0.4081 0.2382; 0.9952 0.4947 0.9794; 0.1537 0.7579 0.0059; 0.1561 0.7537 0.4921; 0.3328 0.9978 0.0122; 0.5026 0.2548 0.0066; 0.3386 0.9999 0.4789; 0.3280 0.1626 0.7351; 0.5081 0.4172 0.7402; 0.3403 0.6722 0.2386; 0.3325 0.4936 0.4869; 0.3337 0.6693 0.7553; 0.6696 0.0003 0.9956; 0.8303 0.4107 0.2494; 0.8286 0.7562 0.9909; 0.6709 0.6687 0.2508", "N": "0.9967 0.0017 0.1877; 0.1656 0.2262 0.1868; 0.9928 0.1684 0.4386; 0.1416 0.4131 0.4421; 0.9995 0.0090 0.6889; 0.1449 0.2571 0.6874; 0.9992 0.1743 0.9388; 0.1833 0.4058 0.9474; 0.9932 0.5174 0.1831; 0.1520 0.7603 0.2170; 0.9778 0.6544 0.4465; 0.1448 0.9316 0.4392; 0.9978 0.4994 0.7041; 0.1524 0.7582 0.7011; 0.9948 0.6676 0.9258; 0.1530 0.9320 0.9357; 0.3375 0.0004 0.2282; 0.5040 0.2417 0.2143; 0.3301 0.1895 0.4528; 0.5246 0.4105 0.4488; 0.3334 0.9800 0.6889; 0.5171 0.2385 0.6848; 0.3280 0.1686 0.9404; 0.4961 0.4281 0.9427; 0.3478 0.4856 0.2037; 0.5097 0.7709 0.1800; 0.3493 0.6769 0.4475; 0.5265 0.9075 0.4423; 0.3186 0.4934 0.6906; 0.5182 0.7516 0.6899; 0.3348 0.6607 0.9700; 0.4986 0.9019 0.9291; 0.6734 0.0010 0.2037; 0.8339 0.2323 0.1848; 0.6733 0.1610 0.4459; 0.8327 0.4114 0.4562; 0.6717 0.9988 0.6926; 0.8334 0.2498 0.6908; 0.6759 0.1723 0.9296; 0.8107 0.4062 0.9380; 0.6531 0.4921 0.1838; 0.8455 0.7633 0.1964; 0.6722 0.6644 0.4550; 0.8375 0.9164 0.4469; 0.6872 0.5107 0.6901; 0.8344 0.7568 0.6954; 0.6540 0.6577 0.9371; 0.8497 0.9305 0.9284"}}, "run_times": ["one phase's search with PET-MAD, and its r²SCAN+rVV10 relaxations in our DFT code (96 atoms): 214 s on 4 vCPUs (AMD EPYC).", "one phase's search with PET-MAD, and its r²SCAN+rVV10 relaxations in our DFT code (96 atoms): 116 s on 8 vCPUs (AMD EPYC).", "one phase's r²SCAN+rVV10 relaxations in our DFT code as a clamped film, with starts and steps from PET-MAD (96 atoms): 185 s on 8 vCPUs (AMD EPYC).", "r²SCAN+rVV10 relaxations and responses to fields and strains, for 1 phase, in our DFT code (96 atoms): 7,390 s on 16 vCPUs (Intel Xeon).", "the phases relaxed again in r²SCAN, in our DFT code, with steps from PET-MAD (96 atoms): 145 s on 8 vCPUs (AMD EPYC).", "r²SCAN relaxations and responses to fields and strains, for 1 phase, in our DFT code (96 atoms): 4,087 s on 16 vCPUs (Intel Xeon).", "the phases relaxed again in PBEsol, in our DFT code, with steps from PET-MAD (96 atoms): 131 s on 8 vCPUs (Intel Xeon).", "PBEsol relaxations and responses to fields and strains, for 1 phase, in our DFT code (96 atoms): 3,844 s on 16 vCPUs (AMD EPYC).", "the phases relaxed again in LDA, in our DFT code, with steps from PET-MAD (96 atoms): 129 s on 8 vCPUs (Intel Xeon).", "LDA relaxations and responses to fields and strains, for 1 phase, in our DFT code (96 atoms): 3,847 s on 16 vCPUs (Intel Xeon).", "HSE06 single points in our DFT code, with a search for lower electronic states (96 atoms): 15 s on one H100."]}